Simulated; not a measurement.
{"formula": "Li2Ni2PdO6", "space_group": "C2/m", "property": "band gap", "method": {"name": "HSE06, without phonons or spin–orbit coupling", "program": "dft", "known_error": "In our tests on 44 magnetic insulators of 3d metals, HSE06 missed the measured gap, mostly an edge of absorption, by 0.7 eV on average, and was usually too wide."}, "notes": ["Whether the gap is direct is judged in the zone of the magnetic cell, which is twice as large as the crystal's primitive cell and folds its bands.", "The remaining notes are on the crystal's structure and ground state.", "r²SCAN+U can choose the wrong magnetic order, or give one to a crystal that really has none."], "values": {"band_gap_eV": 2.25, "gap_type": "indirect", "least_direct_gap_eV": 2.33, "sizes_of_the_largest_moments_within_atomic_spheres_μB": {"Ni": 0.89, "O": 0.11}}, "structure": {"cell": {"a": 5.171, "b": 8.571, "c": 5.127, "beta": 110.41}, "sites": [["Li", "4g", 0, 0.1809, 0], ["Ni", "4h", 0, 0.3364, 0.5], ["Pd", "2c", 0, 0, 0.5], ["O", "4i", 0.2645, 0, 0.2946], ["O", "8j", 0.2179, 0.1783, 0.7212]], "relaxed_in": "r²SCAN+U (U = 2.4 eV on Ni)", "starting_structure": "a calculated one from the Alexandria database"}, "ground_state": {"method": "r²SCAN+U", "program": "dft", "energy_above_hull_meV_per_atom": 39, "band_gap_eV": 0.69, "magnetic_order": "antiferromagnetic"}, "run_times": {"this_property": ["HSE06 single point with band energies (22 atoms, 32 k-points, bands at 2 k-points, spin-polarised): 27 s on 16 vCPUs (AMD EPYC)."]}}